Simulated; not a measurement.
{"material": "amorphous SiO₂/largely crystalline HfO₂ with an oxide layer of 75% Ca and 25% Mg", "family": "dipole layers between amorphous silica and largely crystalline hafnia", "design": {"dopant": "Ca", "codopant": "Mg", "share": 25}, "added_cations_1e14_per_cm2": {"Ca": 5.44, "Mg": 1.81}, "method": "Learned potentials made this structure. NEP89 quenched the two films, and PET-MAD relaxed them, and then, with every mass set to 25 u, melted the middle of the stack at 5000 K, held it at 3200 K for 4.5 ps, cooled it to 1400 K in 9 ps and then to 100 K, and relaxed it. r²SCAN at 500 eV (PAW, Γ point, dipole correction) then relaxed it for up to 12 steps, towards 0.12 eV/Å. Atoms tagged 0 stayed where the potentials put them, and those tagged 2 moved as one body. The undoped stacks' and crystalline oxides' values were calculated beforehand in the DFT code, with the same PAW files. A threshold shift is the vacuum step of a blank, which is the same stack with a layer of HfO₂, less this stack's.", "check_against_measurements": "This method missed its check: for six elements, differences between mean shifts were 0.32 V off, where 0.25 was allowed and predicting no change gives 0.44. That supports a large change's direction, and not its size. The other quantities are unchecked. No measured shift was compared for Ca.", "limits": "There is no silicon channel, gate metal or fixed charge, and the layer was put at the interface by hand. The potentials have no explicit long-range electrostatics. PET-MAD's energies favour large dipoles more than r²SCAN's do, so it probably exaggerates differences between layers. The slab's free faces can set its gap. The melt's height is fixed by an assumed volume for each oxide, which the added thickness mostly repeats.", "note": "This is one small glass. Its step scatters from glass to glass by 0.6 to 1.2 V, depending on the layer, so only the mean of many is a prediction. A state's shares are as the DFT code divides it among the atoms, and another division would give other shares.", "zero_of_the_shifts": "The blank only adds HfO₂ to HfO₂, which should shift nothing, yet its vacuum step lies 0.26 ± 0.05 V from that of the stack with no layer, for an unknown cause. So the zero of these shifts is unsure by about that much, and those from the blank were mostly more negative than the measured ones.", "threshold_shift_of_all_cells_V": {"mean": -0.756, "standard_error": 0.079, "cells": 127, "mean_from_the_stack_with_no_layer": -0.495}, "r2SCAN": {"vacuum_step_hafnia_less_silica_eV": -1.802, "slab_gap_eV": 3.686, "highest_filled_state_shares": {"O": 0.94, "Si": 0.04, "Hf": 0.0, "Ca": 0.0, "Mg": 0.02}, "lowest_empty_state_shares": {"O": 0.44, "Si": 0.0, "Hf": 0.56, "Ca": 0.0, "Mg": 0.0}, "threshold_shift_V": -0.093, "largest_force_left_eV_per_angstrom": 0.115, "dopants": {"Ca": {"effective_coordination_number": 4.88, "oxygen_bond_angstrom": 2.349, "share_of_its_oxygens_on_Si": 0.5, "share_of_its_oxygens_on_Hf": 0.73}, "Mg": {"effective_coordination_number": 3.3, "oxygen_bond_angstrom": 1.928, "share_of_its_oxygens_on_Si": 1.0, "share_of_its_oxygens_on_Hf": 0.0}}, "Si_O_Si_bridges": 38, "oxygens_on_one_Si": 20, "O_O_bonds": 0}, "structure_from_the_learned_potentials": {"cell_angstrom": [10.5, 10.5, 29.0], "elements": "O O O O Si Si O Si Si Si Si O O Si O O O O Si O O O Si O O O Si Si O Si Si Si Si O O O O Si O O O Si O Si O O O O Si O O O O O O Si Si O Si O O O O O Si O O O O Si O O Hf O O O O O O O O O O O O O O Hf O Hf O Hf O O Hf O O O O O Hf Hf O Hf O O O O O Hf O Hf Hf Hf O Hf O Hf O Hf O O O O O O Hf Hf Hf O Hf O O O Hf Hf Hf O O O O Hf Hf O Ca O Mg O Ca O Ca O Mg O O Ca O O Ca Ca", "tags": "1110011010111111010010010010010001010111011110111000001101001110101001011121111211222112221122121211212122222221122212121212111222121121211211121111111111111111", "positions_angstrom": [[10.301, 4.449, 9.451], [6.806, 3.183, 15.766], [2.282, 8.533, 10.626], [1.158, 9.436, 7.494], [10.282, 9.322, 8.3], [7.219, 6.342, 12.631], [3.637, 1.589, 12.515], [3.871, 9.848, 6.808], [1.776, 4.104, 12.414], [7.702, 5.45, 6.76], [3.723, 0.265, 9.655], [4.359, 7.086, 11.178], [1.462, 5.29, 11.412], [3.077, 6.754, 16.211], [9.552, 9.364, 14.237], [8.019, 5.003, 12.951], [6.388, 6.367, 6.56], [1.331, 0.344, 12.905], [8.786, 3.986, 9.153], [4.925, 8.612, 6.638], [0.509, 6.914, 9.803], [4.45, 1.598, 9.13], [5.206, 7.167, 7.321], [9.845, 6.832, 14.402], [5.641, 7.363, 8.886], [8.546, 9.056, 5.72], [9.528, 8.043, 13.348], [4.771, 2.083, 7.616], [7.656, 3.997, 6.025], [1.005, 5.393, 9.848], [1.164, 9.407, 5.882], [3.706, 4.853, 8.216], [9.131, 0.048, 6.123], [4.78, 4.988, 9.47], [3.899, 6.18, 7.281], [8.057, 3.434, 10.426], [9.299, 10.493, 7.753], [6.763, 2.118, 14.52], [6.215, 0.698, 14.945], [3.61, 8.742, 12.892], [9.624, 7.906, 7.84], [0.712, 8.23, 10.708], [4.574, 9.813, 10.67], [8.696, 9.964, 18.281], [0.25, 8.091, 12.244], [0.422, 7.996, 5.474], [2.366, 0.718, 10.4], [6.636, 6.086, 11.111], [5.407, 6.345, 10.124], [3.931, 3.467, 7.384], [6.352, 2.299, 7.484], [4.395, 0.877, 6.573], [0.125, 0.099, 5.416], [2.744, 9.601, 5.623], [7.356, 0.282, 17.8], [2.14, 1.262, 11.9], [9.46, 7.758, 6.204], [8.154, 7.68, 12.561], [7.792, 2.586, 6.83], [8.871, 6.288, 5.984], [8.199, 2.261, 13.736], [1.399, 2.703, 11.724], [4.17, 5.07, 18.799], [8.246, 1.367, 5.841], [4.126, 2.843, 13.393], [8.867, 2.793, 8.042], [3.404, 4.207, 12.79], [2.251, 5.004, 8.915], [7.91, 5.144, 8.365], [3.715, 8.605, 11.325], [3.472, 9.816, 8.396], [10.42, 9.393, 9.906], [3.272, 1.523, 16.583], [2.404, 3.332, 17.391], [1.522, 9.44, 23.581], [1.147, 1.749, 15.726], [3.753, 5.284, 15.995], [2.047, 0.933, 18.157], [8.772, 6.139, 19.737], [6.765, 5.942, 23.583], [0.939, 8.825, 16.39], [7.014, 4.405, 18.198], [1.837, 7.69, 21.764], [9.58, 9.445, 23.531], [9.576, 5.95, 23.538], [3.414, 10.082, 16.356], [3.796, 7.722, 15.162], [5.617, 0.693, 23.152], [4.367, 4.2, 21.571], [8.209, 5.946, 22.062], [6.078, 6.25, 20.018], [5.692, 4.299, 19.786], [4.367, 0.693, 21.566], [7.092, 4.195, 21.768], [9.189, 4.727, 18.07], [7.092, 0.694, 21.767], [0.387, 3.688, 19.044], [4.323, 5.952, 23.529], [2.214, 6.085, 20.012], [5.902, 7.309, 17.516], [5.621, 4.194, 23.155], [4.37, 7.415, 19.292], [7.091, 7.694, 21.77], [6.922, 2.286, 17.689], [1.84, 0.693, 21.764], [9.619, 0.694, 21.577], [9.579, 2.444, 23.532], [6.766, 9.444, 23.584], [1.837, 4.196, 21.758], [2.955, 9.442, 22.048], [4.324, 9.445, 23.521], [1.963, 9.439, 18.04], [10.092, 7.373, 16.352], [0.374, 0.692, 23.158], [9.618, 4.196, 21.578], [5.616, 7.693, 23.156], [0.963, 4.182, 13.804], [0.375, 4.193, 23.159], [0.066, 4.041, 16.445], [0.372, 7.691, 23.162], [8.534, 5.833, 16.517], [1.521, 5.939, 23.582], [8.352, 9.307, 19.766], [1.522, 2.446, 23.575], [0.136, 6.31, 18.025], [3.235, 9.174, 19.694], [0.38, 2.137, 17.588], [2.957, 5.944, 22.05], [8.207, 9.444, 22.06], [4.324, 2.445, 23.52], [2.364, 4.119, 19.266], [6.766, 2.444, 23.579], [6.447, 2.403, 19.692], [1.55, 6.284, 15.783], [8.209, 2.444, 22.058], [0.32, 6.988, 19.914], [2.956, 2.445, 22.046], [8.897, 2.682, 17.719], [3.241, 2.594, 20.016], [9.619, 7.691, 21.578], [3.069, 7.515, 17.663], [1.912, 4.218, 15.623], [7.288, 7.598, 18.99], [4.366, 7.692, 21.568], [5.051, 0.48, 19.524], [8.638, 8.496, 17.442], [4.329, 7.019, 13.42], [5.784, 8.828, 19.473], [9.26, 4.569, 14.642], [0.586, 8.711, 19.262], [5.569, 9.308, 16.019], [10.021, 0.305, 17.973], [7.498, 3.351, 12.149], [5.76, 2.89, 13.337], [4.954, 1.723, 17.54], [6.148, 5.457, 16.183], [6.099, 6.52, 13.795], [3.538, 2.776, 14.908], [10.078, 0.968, 14.125], [2.099, 9.314, 14.436]]}, "structure_after_r2SCAN": {"cell_angstrom": [10.5, 10.5, 29.0], "elements": "O O O O Si Si O Si Si Si Si O O Si O O O O Si O O O Si O O O Si Si O Si Si Si Si O O O O Si O O O Si O Si O O O O Si O O O O O O Si Si O Si O O O O O Si O O O O Si O O Hf O O O O O O O O O O O O O O Hf O Hf O Hf O O Hf O O O O O Hf Hf O Hf O O O O O Hf O Hf Hf Hf O Hf O Hf O Hf O O O O O O Hf Hf Hf O Hf O O O Hf Hf Hf O O O O Hf Hf O Ca O Mg O Ca O Ca O Mg O O Ca O O Ca Ca", "tags": "1110011010111111010010010010010001010111011110111000001101001110101001011121111211222112221122121211212122222221122212121212111222121121211211121111111111111111", "positions_angstrom": [[10.31, 4.414, 9.486], [7.096, 3.284, 15.799], [2.353, 8.429, 10.629], [1.158, 9.436, 7.494], [10.282, 9.322, 8.3], [7.397, 6.193, 12.604], [3.736, 1.444, 12.804], [3.871, 9.848, 6.808], [2.019, 4.069, 12.45], [7.702, 5.45, 6.76], [3.774, 0.235, 9.679], [4.502, 7.065, 11.236], [1.586, 5.19, 11.414], [3.447, 6.972, 16.303], [9.653, 9.04, 14.557], [8.28, 4.896, 12.901], [6.388, 6.367, 6.56], [1.393, 0.282, 13.085], [8.786, 3.986, 9.153], [4.925, 8.612, 6.638], [0.484, 6.86, 9.901], [4.45, 1.598, 9.13], [5.206, 7.167, 7.321], [10.193, 6.662, 14.373], [5.641, 7.363, 8.886], [8.546, 9.056, 5.72], [9.702, 7.878, 13.417], [4.771, 2.083, 7.616], [7.656, 3.997, 6.025], [1.025, 5.35, 9.89], [1.164, 9.407, 5.882], [3.706, 4.853, 8.216], [9.131, 0.048, 6.123], [4.8, 4.994, 9.464], [3.899, 6.18, 7.281], [8.045, 3.409, 10.408], [9.299, 10.493, 7.753], [7.019, 2.146, 14.62], [6.517, 0.742, 15.137], [3.703, 8.736, 12.897], [9.624, 7.906, 7.84], [0.764, 8.216, 10.721], [4.65, 9.742, 10.635], [9.0, 10.09, 18.39], [0.3, 8.182, 12.26], [0.422, 7.996, 5.474], [2.496, 0.655, 10.585], [6.766, 6.056, 11.082], [5.492, 6.32, 10.13], [3.931, 3.467, 7.384], [6.352, 2.299, 7.484], [4.395, 0.877, 6.573], [0.125, 0.099, 5.416], [2.744, 9.601, 5.623], [7.671, 0.438, 17.91], [2.251, 1.181, 12.095], [9.46, 7.758, 6.204], [8.306, 7.556, 12.654], [7.792, 2.586, 6.83], [8.871, 6.288, 5.984], [8.464, 2.196, 13.831], [1.548, 2.634, 11.899], [4.475, 5.2, 18.917], [8.246, 1.367, 5.841], [4.338, 2.796, 13.471], [8.867, 2.793, 8.042], [3.666, 4.08, 12.693], [2.251, 5.004, 8.915], [7.91, 5.144, 8.365], [3.786, 8.548, 11.326], [3.472, 9.816, 8.396], [10.492, 9.382, 9.898], [3.565, 1.704, 16.716], [2.691, 3.502, 17.454], [1.849, 9.569, 23.689], [1.386, 1.772, 15.848], [4.079, 5.482, 16.11], [2.34, 1.113, 18.291], [9.074, 6.274, 19.815], [7.092, 6.071, 23.692], [1.22, 9.022, 16.47], [7.319, 4.548, 18.27], [2.164, 7.819, 21.872], [9.907, 9.574, 23.639], [9.903, 6.078, 23.647], [3.741, 10.257, 16.559], [4.261, 7.934, 15.303], [5.944, 0.822, 23.26], [4.694, 4.329, 21.679], [8.536, 6.075, 22.17], [6.38, 6.399, 20.141], [6.011, 4.457, 19.885], [4.694, 0.822, 21.674], [7.419, 4.324, 21.876], [9.508, 4.922, 18.084], [7.418, 0.823, 21.876], [0.679, 3.889, 19.099], [4.65, 6.081, 23.637], [2.493, 6.211, 20.106], [6.214, 7.397, 17.652], [5.948, 4.323, 23.264], [4.672, 7.577, 19.397], [7.418, 7.823, 21.878], [7.24, 2.448, 17.776], [2.167, 0.822, 21.872], [9.946, 0.823, 21.686], [9.906, 2.573, 23.641], [7.092, 9.573, 23.692], [2.164, 4.325, 21.866], [3.282, 9.571, 22.156], [4.651, 9.574, 23.629], [2.216, 9.618, 18.16], [10.361, 7.552, 16.258], [0.701, 0.821, 23.267], [9.945, 4.325, 21.687], [5.943, 7.822, 23.264], [1.34, 4.294, 13.895], [0.702, 4.322, 23.268], [0.411, 4.26, 16.497], [0.699, 7.82, 23.27], [8.814, 5.993, 16.537], [1.848, 6.068, 23.69], [8.654, 9.444, 19.875], [1.848, 2.575, 23.683], [0.394, 6.554, 18.048], [3.528, 9.325, 19.81], [0.674, 2.289, 17.659], [3.284, 6.073, 22.159], [8.534, 9.573, 22.168], [4.651, 2.574, 23.628], [2.669, 4.253, 19.356], [7.092, 2.573, 23.688], [6.78, 2.554, 19.781], [1.919, 6.552, 15.807], [8.536, 2.573, 22.166], [0.611, 7.125, 19.962], [3.283, 2.574, 22.154], [9.209, 2.861, 17.684], [3.55, 2.729, 20.115], [9.946, 7.82, 21.686], [3.375, 7.702, 17.765], [2.233, 4.474, 15.699], [7.599, 7.727, 19.102], [4.693, 7.821, 21.676], [5.312, 0.667, 19.628], [8.92, 8.647, 17.532], [4.666, 7.198, 13.529], [6.076, 9.0, 19.506], [9.52, 4.506, 14.674], [0.89, 8.881, 19.425], [5.956, 9.516, 16.43], [10.318, 0.45, 18.087], [7.753, 3.199, 12.183], [5.98, 2.776, 13.399], [5.269, 1.902, 17.627], [6.459, 5.592, 16.221], [6.288, 6.308, 13.784], [3.815, 2.926, 15.014], [10.212, 0.73, 14.472], [2.604, 9.552, 14.635]]}, "run_times": ["melt and quench of 2 cells with the learned potential PET-MAD, 64 runs (160 atoms): 1,933 to 5,438 s each on 4 vCPUs (AMD EPYC, Intel Xeon).", "r²SCAN relaxation, 127 runs (160 atoms): 93 to 488 s each on 16 vCPUs (AMD EPYC, Intel Xeon).", "HSE06 single point, 4 runs (160 atoms): 426 to 916 s each on 16 vCPUs (AMD EPYC, Intel Xeon)."]}